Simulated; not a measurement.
{"formula": "CuTiPSe5", "space_group": "P-1", "property": "point defect", "of": {"defect": "Nb on Ti's site", "site": ["Ti", "2i", 0.2256, 0.4997, 0.4998]}, "method": {"name": "DD-RSH-CAM supercell at one k-point, with the atoms held where r²SCAN+rVV10 left them after a search in PBEsol, and corrected for its size", "program": "VASP 6.6.1, with our DFT code for the band gap and the permittivities, and pydefect 0.10.1 for the correction", "known_error": "Seventeen donors' levels were 0.19 eV from measured ones on average, but the six deeper than 0.1 eV were 0.4 off and the worst 1.7."}, "notes": ["Charges from +1 to −1 were calculated, in a supercell of 96 atoms whose images lie 11.4 Å apart. There, at one mean-value k-point, away from Γ, VASP relaxed eleven defect structures with PBEsol, and then, with r²SCAN+rVV10, the best at each charge that the defect held. A relaxation stops, often at its first step in the second functional, once it is predicted to gain under 4 meV more in the first or 8 meV in the second, and that gain is counted. One that runs out of steps may have up to 50 meV left. The size correction (after Kumagai and Oba) uses a static permittivity of 6.7 to 19.0 by axis, from our DFT code's perturbation theory with r²SCAN. That functional gives this crystal a direct gap of only 0.40 eV, so the permittivity is a rough one, from a coarse k-mesh that avoids the points of high symmetry. Of two sites it is on the one that is lowest at a charge of +1, by 0.02 eV in PBEsol. Its other charges were started only there, and on another site its levels may differ.", "Only the nearest neighbours are listed, so longer bonds may be left out.", "The remaining notes are on the crystal's structure and ground state.", "r²SCAN+rVV10 puts Cu's and Ag's filled d levels too high, so such a compound's gap is typically 0.6 to 1.1 eV too narrow, and can close."], "caution": "Some of these results are doubtful; see the notes after them.", "structure": {"cell": {"a": 7.29, "b": 7.202, "c": 15.276, "alpha": 78.32, "beta": 89.96, "gamma": 76.75}, "sites": [["Cu", "2i", 0.0355, 0.3471, 0.3714], ["Cu", "2i", 0.447, 0.732, 0.8628], ["Ti", "2i", 0.2256, 0.4997, 0.4998], ["Ti", "2i", 0.2727, 0.5028, 0.9999], ["P", "2i", 0.0649, 0.2148, 0.1554], ["P", "2i", 0.4636, 0.6578, 0.6478], ["Se", "2i", 0.0088, 0.4596, 0.8848], ["Se", "2i", 0.0616, 0.2289, 0.529], ["Se", "2i", 0.0925, 0.0806, 0.2943], ["Se", "2i", 0.1534, 0.8667, 0.9257], ["Se", "2i", 0.2516, 0.5549, 0.3283], ["Se", "2i", 0.275, 0.4438, 0.6717], ["Se", "2i", 0.3191, 0.1395, 0.0716], ["Se", "2i", 0.4122, 0.8996, 0.7113], ["Se", "2i", 0.4393, 0.7597, 0.4997], ["Se", "2i", 0.4754, 0.612, 0.1003]], "relaxed_in": "r²SCAN+rVV10", "starting_structure": "a guess, made by putting other elements into another crystal's structure, and relaxing or resizing it with learned potentials"}, "values": {"host_band_gap_eV": 1.15, "stable_charges": [1, 0], "transition_levels": [{"charges": "+1/0", "above_valence_band_eV": 0.06, "below_conduction_band_eV": 1.09}]}, "ground_state": {"method": "r²SCAN+rVV10", "program": "our DFT code", "energy_above_hull_meV_per_atom": 0, "magnetic_order": "none"}, "notes_on_the_results": {"notes": ["Those differ slightly, which adds to the error of any difference between the runs, and can by itself fail a check.", "VASP then ran DD-RSH-CAM on three of the defect's structures and on the perfect cell, with the atoms held. Those are the states that were stable in r²SCAN or might become so, with any other spin that lay lowest in PBEsol but that neither of the two could hold, and the hybrid hasn't tested any other charge. The valence-band top is the perfect cell's highest level, moved by r²SCAN's step from its k-point to the true top, and the gap of 1.1 eV is DD-RSH-CAM's by our DFT code. DD-RSH-CAM's share of exact exchange falls from 100% at short range to 11% at long range, which is the inverse of the crystal's electronic permittivity, and is half way between at 0.4 Å. Where a band edge is made of d levels whose shell isn't full, DD-RSH-CAM's gap can be far too wide: by 1 to 3 eV in the monoxides from MnO to NiO (Liu et al., 2020, J. Phys.: Condens. Matter 32, 015502). In our tests it is 0.7 eV too wide in TiO₂, whose shell is empty, and in LiCoO₂, whose cobalt has no moment, it is 6.5 eV where HSE06 gives 4.2. In our tests DD-RSH-CAM gives Cu₂O its measured gap, but makes those of CuCl, CuBr and CuI 0.5 to 0.8 eV too wide.", "As the Fermi level rises through the gap, the defect's charge goes from +1 to 0. (+1/0) lies 0.06 eV above the valence-band top and 1.09 eV below the conduction-band bottom. No negative state was found to be stable in the gap (though the crossing (0/−1) lies only 0.18 eV inside the conduction band).", "Counting from the valence-band top, the study from r²SCAN+rVV10's energies, in HSE06's gap of 0.9 eV, has (+1/0) at 0.14 eV. That puts (+1/0) 0.79 eV below HSE06's conduction-band bottom.", "At a charge of +1, it has 6 Se at 2.50 to 2.76 Å and 2 Cu at 2.88 Å, where Ti had 6 Se at 2.48 to 2.71 Å and 2 Cu at 2.93 Å. At a charge of 0, with one unpaired electron and 83% of the atoms' spin on one Ti and one Nb, it has 6 Se at 2.51 to 2.83 Å and 2 Cu at 2.86 Å, where Ti had 6 Se at 2.48 to 2.71 Å and 2 Cu at 2.93 Å.", "At a charge of −1, DD-RSH-CAM leaves a force of 0.9 eV/Å, net of any in the perfect cell, on an atom of a localised state that misses being stable by 0.18 eV, so that state might gain up to some tenths of an eV by relaxing.", "Where Nb has a partly filled d or f shell, its levels are less sure, since its structures and spins come from semilocal functionals, and a hybrid too can misplace such a shell. Not every starting structure settled in the search for a distortion that traps an electron at a charge of +1, so a lower state at a charge of 0 may have been missed.", "The level (+1/0) lies so near the valence-band top that the charge +1 may not be stable."]}, "run_times": {"this_property": ["Our DFT code, r²SCAN DFPT permittivity and Born charges with their ground state (32 atoms, 60 k-points, 120-point k-mesh for the density and further k-points of its own for the field's response): 12 min on 32 vCPUs (Intel Xeon).", "Our DFT code, RPA@r²SCAN dielectric matrix at one q-point with its ground state (32 atoms, 2 k-points, 3,186 empty bands, 100 eV screening cutoff): 10 min on 16 vCPUs (Intel Xeon).", "Our DFT code, DD-RSH-CAM single point (32 atoms, 12 k-points): 10 min on 32 vCPUs (Intel Xeon).", "Our DFT code, DD-RSH-CAM's screened stand-in single point with band energies (32 atoms, 12 k-points, bands at 2 k-points): 12 min on 32 vCPUs (Intel Xeon).", "Our DFT code, r²SCAN single point, 2 runs (32 atoms): 12 s (16 k-points) and 31 s (60 k-points) on 16 vCPUs (AMD EPYC).", "Our DFT code, r²SCAN single point with band energies, 3 runs (32 atoms): from 21 s (24 k-points, bands at 4 k-points) to 87 s (36 k-points, bands at 134 k-points) on 16 vCPUs, summing to 2.4 min.", "Our DFT code, HSE06 single point with band energies (32 atoms, 12 k-points, bands at 2 k-points): 5.8 min on 32 vCPUs (Intel Xeon).", "Our DFT code, HSE06 single point (32 atoms, 12 k-points): 4.2 min on 32 vCPUs (Intel Xeon).", "Our DFT code, r²SCAN DFPT permittivity and Born charges with their ground state (32 atoms, 12 k-points): 32 min on 16 vCPUs (AMD EPYC).", "Our DFT code, r²SCAN DFPT Γ-point phonons with their ground state (32 atoms, 12 k-points): 2.6 min on 16 vCPUs (AMD EPYC).", "pydefect, finite-size charge corrections, 13 runs: 2 to 3 s each on 4 vCPUs, summing to 27 s.", "Its runs, timed or not, include those on the perfect crystal, and the semilocal search for the defect's structures."]}}